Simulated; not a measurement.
{"conductor": "Ru (hcp)", "boundary": "(33-62)[1-100] symmetric tilt boundary", "disorientation_deg": 24, "series": ["The resistance of grain boundaries in Ru (hcp): symmetric tilt about [1-100]", "The resistance of grain boundaries in Ru (hcp): twins by 180° about the boundary's normal", "The resistance of the (33-62)[1-100] symmetric tilt boundary in hcp conductors"], "method": "Landauer transmission at zero bias between two semi-infinite perfect crystals, from plane-wave PAW DFT in our DFT code, in r²SCAN, PBEsol and LAK (the meta-GGA of Lebeda, Aschebrock and Kümmel), all on one structure. The junction's potential comes from a slab of 220 atoms, with about 15 Å or more of each crystal, k-points that span 38 Å or more, a Gaussian smearing of 0.1 eV and no search for lower electronic states. Each crystal's potential comes from a bulk run of its own. The plane waves fade out smoothly around 450 eV in r²SCAN, 360 eV in PBEsol and 570 eV in LAK. The conductance per area, G, is averaged over the electrons' energies at 300 K, with the atoms at rest, and is summed over 271 inequivalent k-points in r²SCAN, which the program refined. With G₁ and G₂ the perfect crystals' ballistic conductances, the specific resistance is 1/G − (1/G₁ + 1/G₂)/2, a formula that takes the arriving electrons' directions to be randomised. 1 fΩ m² is 10⁻¹⁵ Ω m². In r²SCAN, PBEsol and LAK we left out the program's second self-consistent run, at 300 K and on refined k-points.", "structure_found_by": "The clean boundary is flat, ordered and at 0 K. 1,551 trials on interatomic potentials, ranked by the learned potential PET-MAD, proposed its forms. r²SCAN relaxed the best in a periodic bicrystal, whose boundaries are about 12 Å apart, and this is the lowest that ended soundly, or the simplest that ties with it. It was then set between two perfect crystals at r²SCAN's lattice, which were held at the offset of that bicrystal's grains, and r²SCAN relaxed the 19 Å between them again, in a slab with about 7 Å or more of each.", "tests": "On 15 ordered grain boundaries in 11 conductors, 25 Å of each crystal in the slab changed the resistance by at most 0.5%. Relaxing a region about 10 Å thicker around each of those boundaries changed its resistance by at most 2%. As a second code, SIESTA with TBtrans repeated 200 of our smaller ordered boundaries in PBEsol, on the same structures and by the same formula. Of those, 95 had a guest, and 183 were drawn at random. It gave no result on 2 more. Our DFT code's whole resistance differed from SIESTA's by a median 1.3%, and by at most 20%.", "lab_check": "This method missed its lab check. As a share of what measured polycrystals show for each boundary crossed, which is itself uncertain by up to twofold, the median resistance of clean coincidence boundaries was about 90% in Al, 20% in Cu and 20% in Ni. Against less certain measurements it was about 50% in Au and 80% in Mo. Aluminium's coherent twin resisted 9 times as much as in its one measurement, in each of two programs. Earlier studies by this method missed too, as real boundaries in bulk metals resisted more than the calculated ones.", "results": {"r²SCAN": {"specific_resistance_fOhm_m2": 0.55, "conductance_per_fOhm_m2": 0.8309, "perfect_crystal's_ballistic_conductance_per_fOhm_m2": 1.53, "percent_of_channels_reflected": 45.7, "program's_estimate_of_the_k_sum's_error_in_the_conductance_percent": 0.9}, "PBEsol": {"specific_resistance_fOhm_m2": 0.551, "conductance_per_fOhm_m2": 0.8281, "perfect_crystal's_ballistic_conductance_per_fOhm_m2": 1.52, "percent_of_channels_reflected": 45.6, "program's_estimate_of_the_k_sum's_error_in_the_conductance_percent": 0.8}, "LAK": {"specific_resistance_fOhm_m2": 0.554, "conductance_per_fOhm_m2": 0.8288, "perfect_crystal's_ballistic_conductance_per_fOhm_m2": 1.53, "percent_of_channels_reflected": 45.9, "program's_estimate_of_the_k_sum's_error_in_the_conductance_percent": 0.8}}, "range_across_methods_as_percent_of_their_mean": 0.8, "resistivity_that_one_such_boundary_across_a_line_every_10_nm_would_add_uOhm_cm": {"r²SCAN": 5.5, "PBEsol": 5.51, "LAK": 5.54}, "copper_calculated_likewise": {"boundary": "Σ5 (210)[001] symmetric tilt boundary", "specific_resistance_fOhm_m2": {"r²SCAN": 0.142, "PBEsol": 0.14, "LAK": 0.146}, "this_boundary's_over_that": {"r²SCAN": 3.9, "PBEsol": 3.9, "LAK": 3.8}}, "the_boundary": {"about": "In r²SCAN, for the clean boundary in the periodic bicrystal. A bond joins atoms within 3.24 Å. An atom is disturbed if its neighbours lie, as a root mean square, over a tenth of the shortest bond from their places in either grain.", "lattice_constants_A": [2.704, 2.704, 4.262], "energy_J_m2": 1.936, "excess_volume_A3_per_A2": 0.29, "repeat's_area_A2": 61.2, "the_boundary's_plane_is": "a glide plane", "disturbed_atoms_per_nm2": 32.7, "net_bonds_missing_per_nm2": 22.9, "shortest_distances_A": {"bicrystal": {"Ru–Ru": 2.44}, "bulk": {"Ru–Ru": 2.64}}}, "its_electrons": {"method": "r²SCAN", "percent_reflected_at_0.15_eV_below_the_Fermi_level_at_it_and_0.15_eV_above": [47, 46, 44], "least_and_most_Bader_charge_e": {"between_the_crystals": {"Ru": [-0.03, 0.02]}, "in_the_lower_crystal": {"Ru": 0.0}}}, "structure": {"repeat_in_the_plane_A": [[4.6836, 0.0, 0.0], [0.0, 13.0698, 0.0]], "lower_crystal": {"fills_the_heights_below_A": 2.792, "vectors_A": [[4.6836, 0.0, 0.0], [0.0, 13.0698, 0.0], [-2.3418, 4.4498, 0.4409]], "atoms_A": [["Ru", 1.561, 3.267, 6.099], ["Ru", 3.122, 1.182, 6.54]]}, "atoms_between_A": [["Ru", 3.122, 4.794, 3.014], ["Ru", 3.903, 11.329, 3.014], ["Ru", 0.783, 9.246, 3.453], ["Ru", 1.559, 2.711, 3.453], ["Ru", 3.123, 0.623, 3.895], ["Ru", 3.902, 7.158, 3.895], ["Ru", 0.778, 5.076, 4.341], ["Ru", 1.564, 11.611, 4.341], ["Ru", 3.127, 9.528, 4.774], ["Ru", 3.898, 2.993, 4.774], ["Ru", 0.779, 0.901, 5.212], ["Ru", 1.562, 7.436, 5.212], ["Ru", 3.121, 5.353, 5.668], ["Ru", 3.905, 11.888, 5.668], ["Ru", 1.552, 3.281, 6.098], ["Ru", 0.789, 9.816, 6.098], ["Ru", 3.118, 1.177, 6.521], ["Ru", 3.908, 7.712, 6.521], ["Ru", 0.778, 5.637, 7.012], ["Ru", 1.564, 12.172, 7.012], ["Ru", 3.136, 10.091, 7.422], ["Ru", 3.889, 3.556, 7.422], ["Ru", 1.577, 7.993, 7.824], ["Ru", 0.765, 1.458, 7.824], ["Ru", 3.118, 5.903, 8.349], ["Ru", 3.908, 12.438, 8.349], ["Ru", 0.804, 10.385, 8.747], ["Ru", 1.537, 3.85, 8.747], ["Ru", 3.942, 8.257, 9.114], ["Ru", 3.083, 1.722, 9.114], ["Ru", 1.564, 12.698, 9.698], ["Ru", 0.778, 6.164, 9.698], ["Ru", 3.86, 4.122, 10.081], ["Ru", 3.166, 10.657, 10.081], ["Ru", 1.621, 8.563, 10.368], ["Ru", 0.721, 2.028, 10.368], ["Ru", 3.106, 6.399, 11.072], ["Ru", 3.92, 12.934, 11.072], ["Ru", 1.474, 4.38, 11.516], ["Ru", 0.868, 10.914, 11.516], ["Ru", 4.029, 8.785, 11.598], ["Ru", 2.996, 2.25, 11.598], ["Ru", 1.688, 8.785, 12.799], ["Ru", 0.654, 2.25, 12.799], ["Ru", 3.816, 4.38, 12.882], ["Ru", 3.21, 10.914, 12.882], ["Ru", 1.578, 12.934, 13.326], ["Ru", 0.764, 6.399, 13.326], ["Ru", 3.062, 2.028, 14.029], ["Ru", 3.963, 8.563, 14.029], ["Ru", 1.518, 4.122, 14.316], ["Ru", 0.824, 10.657, 14.316], ["Ru", 3.906, 12.698, 14.699], ["Ru", 3.12, 6.164, 14.699], ["Ru", 1.6, 8.257, 15.283], ["Ru", 0.742, 1.722, 15.283], ["Ru", 3.879, 3.85, 15.651], ["Ru", 3.146, 10.385, 15.651], ["Ru", 0.776, 5.903, 16.048], ["Ru", 1.566, 12.438, 16.048], ["Ru", 3.919, 7.993, 16.574], ["Ru", 3.107, 1.458, 16.574], ["Ru", 0.794, 10.091, 16.976], ["Ru", 1.547, 3.556, 16.976], ["Ru", 3.12, 5.637, 17.386], ["Ru", 3.905, 12.172, 17.386], ["Ru", 1.566, 7.712, 17.876], ["Ru", 0.776, 1.177, 17.876], ["Ru", 3.131, 9.816, 18.299], ["Ru", 3.894, 3.281, 18.299], ["Ru", 1.563, 11.888, 18.73], ["Ru", 0.779, 5.353, 18.73], ["Ru", 3.904, 7.436, 19.186], ["Ru", 3.121, 0.901, 19.186], ["Ru", 1.556, 2.993, 19.624], ["Ru", 0.786, 9.528, 19.624], ["Ru", 3.906, 11.611, 20.056], ["Ru", 3.119, 5.076, 20.056], ["Ru", 1.561, 7.158, 20.502], ["Ru", 0.781, 0.623, 20.502], ["Ru", 3.901, 2.711, 20.944], ["Ru", 3.124, 9.246, 20.944], ["Ru", 1.562, 11.329, 21.383], ["Ru", 0.78, 4.794, 21.383]], "upper_crystal": {"fills_the_heights_above_A": 21.605, "vectors_A": [[-4.6836, 0.0, 0.0], [0.0, -13.0698, 0.0], [2.3418, -4.4498, 0.4409]], "atoms_A": [["Ru", 3.122, 9.802, 18.298], ["Ru", 1.561, 11.887, 18.739]]}}, "run_times": ["r²SCAN relaxation between two leads, in our DFT code (148 atoms): 126 s on 32 vCPUs (AMD EPYC).", "r²SCAN transmission in our DFT code (220 atoms): 2,353 s on 32 vCPUs (AMD EPYC).", "PBEsol transmission in our DFT code (220 atoms): 4,259 s on 32 vCPUs (Intel Xeon).", "LAK transmission in our DFT code (220 atoms): 5,635 s on 32 vCPUs (AMD EPYC)."]}